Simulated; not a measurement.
{"formula": "SmCuSn", "space_group": "P6_3/mmc", "property": "optical response and colour of a metal", "method": {"name": "r²SCAN", "program": "our DFT code", "known_error": "In our tests on 21 metals, its reflectance near 633 nm missed the measured one by 4 percentage points in the median, but by 19 to 28 in copper, TiN and AuAl₂, and in an earlier test by 38 in VN."}, "notes": ["The spectrum is that of independent particles, without local fields or spin–orbit coupling. The free electrons' damping isn't calculated, but taken as 0.1 eV. The transitions between bands are smeared by 0.1 eV, and their lifetimes, which would smooth peaks and dips, are left out.", "A reflectance is a flat surface's at normal incidence, and the colour is that of its mirror reflection in daylight. They and ε are means over polarisations. The film is free-standing and has that mean ε, and the sunlight is AM1.5G. The sphere is far smaller than the wavelength, and a value for a range is a mean over photon energy. The dip is the lowest clear local minimum from 390 to 750 nm, and its place is only rough.", "r²SCAN puts the filled d bands of Cu too high, so any transitions from them begin too low, in a true metal by some tenths of an eV. The 4f electrons of Sm are held in the core, so every transition from or to them is missing.", "The lowest plasmon is taken as the first energy at which ε₁ rises through zero with an ε₂ under 2, or under 5 if that zero is sharp. The strongest peak of energy loss can lie far higher. Over 8 eV ε₁ often grazes zero, so the plasmon can be many eV wide, and another zero could have counted. Its energy hasn't been tested against measurement.", "The remaining notes are on the crystal's structure and ground state.", "A real form can lie above another if it is made at high pressure or temperature. DFT can also misrank two forms, as r²SCAN puts rutile above anatase, and hcp Co above bcc.", "Sm is calculated as trivalent, with its 4f electrons held in the core, so their moment and levels are left out. Its PAW file is pslibrary's, regenerated with an added f projector that was set by agreement with VASP.", "The ground state's values with spin–orbit coupling are our DFT code's without it, plus the changes that VASP finds in r²SCAN, since our DFT code can't add it with our PAW files that hold 4f electrons in the core."], "values": {"unscreened_plasma_energy_of_free_electrons_eV": 2.88, "least_unscreened_plasma_energy_over_polarisations_eV": 1.99, "polarisation_of_plasmon_and_onset": "across c", "lowest_plasmon_eV": 13.18, "interband_onset_eV": null, "reflectance_percent": {"450 nm": 33, "550 nm": 42, "633 nm": 52, "650 nm": 55}, "permittivity_at_633_nm": {"ε1": -3.5, "ε2": 12}, "dip_in_reflectance": {"wavelength_nm": 460, "reflectance_percent": 32}, "interband_ε2": {"0.5 eV": 10, "0.75 eV": 18, "1 eV": 53, "1.25 eV": 27, "1.5 eV": 25, "2 eV": 11, "3 eV": 9.9, "5 eV": 11}, "plasmonic_quality_−ε1/ε2_at_633_nm": 0.3, "colour_CIELAB": {"L*": 71, "a*": 6, "b*": 11, "C*": 13}, "sunlight_absorbed_by_an_opaque_piece_percent": 49, "daylight_through_a_10_nm_film_percent": 41, "width_of_hyperbolic_range_eV": 0.12, "absorption_of_a_small_sphere_in_water_um2_per_um3": {"400 to 700 nm": 19, "700 to 1350 nm": 4.8}, "mean_interband_ε2_from_800_to_2500_nm": 28}, "structure": {"cell": {"a": 4.498, "c": 7.825}, "sites": [["Sm", "2a", 0, 0, 0], ["Cu", "2c", "1/3", "2/3", 0.25], ["Sn", "2d", "1/3", "2/3", 0.75]], "relaxed_in": "r²SCAN", "starting_structure": "a calculated one from the Materials Project"}, "ground_state": {"method": "r²SCAN", "program": "our DFT code", "energy_above_hull_meV_per_atom": 38, "magnetic_order_without_4f_moments": "none"}, "notes_on_the_results": {"notes": ["The free electrons' plasma energy is 2.88 eV (3.2 across c and 2.0 along c). The plasmon is given for light polarised across c, where the crystal conducts best. That polarisation's ε₁ first rises through zero at 0.61 eV, but with an ε₂ of 12 that is too damped to count as a plasmon. The lowest zero that is sharp, or has little loss, is the plasmon at 13.18 eV.", "Up to 8 eV, the mean ε₂ of the transitions between bands has local peaks of 53 at 1.0 eV and 13 at 3.9 eV. For light polarised across c, the ε₂ of the transitions between bands is already over 1 at 0.3 eV, the lowest energy that is looked at, so no onset is given. A clear window, in which it stays under 1 just above the plasmon, is looked for only where the plasmon lies under 5 eV.", "Between 0.5 and 5 eV, a small sphere of it in water absorbs with its most prominent peak at 2.36 eV, where its cross-section for each volume is 23 μm² per μm³ and ε is −0.02 + 8.9i for the polarisation that absorbs most. By 5 eV that cross-section has risen further, to 51. The sphere's plasmon needs ε₁ near −3.5 and a small ε₂.", "From 0.38 eV to 0.50 eV the crystal is hyperbolic: ε₁ is negative for one polarisation and positive for another, and in both larger in size than ε₂. The loss matters least at 0.43 eV, where ε is −33 + 23i across c and 27 + 18i along c. Its lower end is set by the positive ε₁, and just beyond it ε is 20 + 21i along c. Its upper end is set by the negative ε₁, and just beyond it ε is −15 + 16i across c.", "The remaining notes are on the crystal's structure and ground state.", "The crystal lies 38 meV per atom above another structure of this formula, one built by analogy with a form of SmAuSn, in space group F-43m."]}, "run_times": {"this_property": ["Our DFT code, r²SCAN single point with independent-particle optics (6 atoms, 600 k-points, 94 bands, k·p interpolation between the k-points): 62 s on 4 vCPUs (AMD EPYC)."]}}